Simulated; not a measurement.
{"formula": "ZnMoF5", "space_group": "C2/c", "property": "band gap", "method": {"name": "HSE06, without phonons or spin–orbit coupling", "program": "dft", "known_error": "In our one test on a magnet of a 4d or 5d metal HSE06's gap was about 2 eV wider than the measured one, and in 44 magnetic insulators of 3d metals it missed by 0.7 eV on average."}, "notes": ["Excitations within a partly filled d shell can absorb light far below this gap.", "An atomic sphere holds only a third to three quarters of a 4d or 5d ion's spin.", "Coordinates of k are in the reciprocal axes of the conventional cell.", "The remaining notes are on the crystal's structure and ground state.", "The gap in r²SCAN+U may be too narrow, but a U on Mo or W can also open a gap in a crystal that is really a metal.", "r²SCAN+U can choose the wrong magnetic order, or give one to a crystal that really has none."], "caution": "The crystal's structure or ground state is in some doubt; see the notes after the results.", "values": {"band_gap_eV": 3.91, "gap_type": "indirect, but nearly direct", "valence_top_at": "zone-boundary point k = (1, 0, −0.5)", "conduction_bottom_at": "Γ", "least_direct_gap_eV": 3.92, "least_direct_gap_at": "Γ", "sizes_of_the_largest_moments_within_atomic_spheres_μB": {"Mo": 1.73}}, "structure": {"cell": {"a": 8.568, "b": 6.447, "c": 7.668, "beta": 115.16}, "sites": [["Zn", "4e", 0, 0.5156, 0.25], ["Mo", "4a", 0, 0, 0], ["F", "4e", 0, 0.8724, 0.25], ["F", "8f", 0.0311, 0.308, 0.455], ["F", "8f", 0.2424, 0.4383, 0.8503]], "relaxed_in": "r²SCAN+U (U = 2.7 eV on Mo)", "starting_structure": "a calculated one from the Alexandria database"}, "ground_state": {"method": "r²SCAN+U", "program": "dft", "energy_above_hull_meV_per_atom": 64, "band_gap_eV": 3.83, "magnetic_order": "antiferromagnetic", "kind_of_order_is_decided_in_this_method": false}, "notes_on_the_results": {"notes": ["The remaining notes are on the crystal's structure and ground state.", "The crystal's relaxation moved far from the starting structure.", "The magnetic order is undecided, since the lowest states are too close to rank with confidence.", "The gap depends on the order: in r²SCAN+U and on the same k-points, another state, with a net moment of 3.0 μB per formula unit, has a gap that is 0.32 eV narrower."]}, "run_times": {"this_property": ["HSE06 single point with band energies (14 atoms, 45 k-points, bands at 6 k-points, spin-polarised): 35 s on 16 vCPUs (AMD EPYC).", "PBEsol+U single point (14 atoms, 16 k-points, spin-polarised): 8 s on 4 vCPUs (AMD EPYC).", "HSE06 single point (14 atoms, 45 k-points, spin-polarised): 2.5 min on 16 vCPUs (AMD EPYC).", "Together these used 50 vCPU-minutes."]}}